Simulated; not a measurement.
{"material": "amorphous Al₅₅B₂₅Si₂₀ oxide", "family": "silicate glasses and oxynitrides", "design": {"base": "Al", "second": "B", "second_percent": 25, "third": "Si", "third_percent": 20, "fourth": null, "fourth_percent": 0, "nitrogen": 0}, "nominal_atomic_percent": {"Al": 21.15, "B": 9.62, "O": 61.54, "Si": 7.69}, "method": "One cell of this glass, which learned potentials quenched from the melt and DFT then relaxed. One cell's values scatter about the glass's. Springs kept the hot anions from pairing. So fast a quench leaves more disorder than a real glass has, and the composition may really crystallise or unmix. VASP then calculated the cells in r²SCAN+rVV10 at one k-point, without spin. A cell counts as relaxed if no force is over 0.15 eV/Å. A learned potential proposes how the ions follow a strain or a field, and directions in which it slides are pinned. That can leave one cell's modulus a fifth too high. The moduli are Voigt's averages, an upper bound. Neighbours are counted within 1.32 times the cation's usual distance to its three nearest anions, and their means are over the cations. The mean bond length averages each kind of bond's median. The formation energy is from the elements' crystals and molecules, whose runs had their own cutoff and k-meshes, with no correction. The electrons' responses are plain r²SCAN's. The spectrum is of independent electrons on a finer mesh, with the empty bands raised by HSE06's shift. Tauc's line is fitted where α is 30,000 to 200,000 per cm, and no gap is given where it ends well below the cells' lowest transitions. The index is at 633 nm, from ε∞ in a finite field, with that spectrum's dispersion.", "check_against_measurements": {"summary": "Against measurements on dense films and bulk glasses of oxides and oxynitrides, this method's mean error, and its root-mean-square error in a change, were: density 1% low and 5% (45 cases); Young's modulus 18% low and 21% (29 cases); index 1% high and 3% (34 cases); dielectric constant κ 3% low and 37% (76 cases); Tauc gap 13% low and 23% (31 cases, and 1 with no value). Over amorphous materials of all sorts, they were 1% high and 2% for 50 bond lengths, and 1% high and 13% for 53 coordination numbers. No formation energy or thermal conductivity was compared.", "properties": {"density": {"bar": "met", "least_change_taken_as_resolved": "12%"}, "Young's modulus": {"bar": "missed, with an error in a change of 21% (23% among films), against a bar of 11% and 64% for predicting no change", "least_change_taken_as_resolved": "26%"}, "refractive index": {"bar": "missed, with an error in a change of 4.1% among films, against a bar of 3.5% and 19% for predicting no change", "least_change_taken_as_resolved": "7%"}, "dielectric constant κ": {"bar": "missed, with an error in a change of 37% (45% among films), against a bar of 15% and 90% for predicting no change", "least_change_taken_as_resolved": "57%"}, "Tauc gap": {"bar": "missed, with an error in a change of 23%, against a bar of 9% and 39% for predicting no change", "least_change_taken_as_resolved": "26%"}, "mean bond length": {"bar": "missed, with an error in a change of 2.7% among films, against a bar of 2% and 22% for predicting no change", "least_change_taken_as_resolved": "4%"}, "mean coordination number": {"bar": "missed, with an error in a change of 13% (15% among films), against a bar of 10% and 69% for predicting no change", "least_change_taken_as_resolved": "17%"}}}, "atoms_in_the_cell": {"Al": 22, "B": 10, "O": 64, "Si": 8}, "density_g_per_cm3": 2.598, "youngs_modulus_gpa": 90.492, "mean_coordination": 4.075, "mean_bond_length_angstrom": 1.684, "formation_energy_ev_per_atom": -2.962, "static_dielectric_constant": 5.667, "refractive_index": 1.571, "tauc_gap_ev": 6.298, "bulk_modulus_gpa": 63.791, "shear_modulus_gpa": 35.808, "electronic_dielectric_constant": 2.436, "hse06_gap_between_levels_at_gamma_ev": 5.882, "failures": [], "structure_from_the_learned_potential": {"cubic_cell_side_angstrom": 10.772, "positions_angstrom": {"Al": [[2.494, 9.77, 2.526], [0.437, 1.388, 1.071], [2.662, 8.392, 8.229], [5.205, 4.748, 10.738], [2.17, 9.479, 5.233], [7.719, 9.221, 8.575], [4.13, 7.54, 1.427], [3.124, 0.382, 8.097], [4.979, 10.035, 6.381], [7.971, 8.217, 0.311], [6.442, 3.406, 2.715], [1.07, 4.223, 5.125], [9.175, 1.404, 8.806], [8.164, 0.01, 0.898], [8.967, 2.766, 1.734], [1.918, 9.487, 10.64], [8.33, 6.807, 6.664], [10.338, 7.791, 8.924], [7.192, 4.576, 8.878], [2.874, 6.629, 4.141], [5.701, 2.214, 6.849], [9.599, 5.805, 10.485]], "B": [[9.059, 8.556, 2.861], [5.444, 10.06, 1.718], [5.276, 5.556, 2.836], [7.218, 7.088, 2.632], [7.425, 0.187, 7.001], [7.129, 2.588, 10.626], [1.118, 1.568, 9.351], [0.309, 4.446, 1.14], [9.137, 3.913, 4.217], [5.435, 7.21, 5.836]], "O": [[10.418, 3.239, 0.907], [8.294, 3.672, 3.101], [2.042, 6.83, 7.692], [8.552, 0.075, 7.798], [8.458, 3.717, 5.382], [1.395, 2.465, 5.183], [3.872, 3.696, 10.652], [10.362, 5.559, 1.243], [2.776, 4.74, 4.632], [5.704, 4.742, 1.685], [2.817, 8.483, 3.868], [0.731, 4.739, 6.738], [9.494, 2.734, 7.748], [6.482, 0.059, 1.396], [4.417, 6.224, 5.468], [5.385, 8.74, 1.493], [3.954, 6.271, 2.677], [1.938, 4.441, 9.064], [1.056, 8.662, 9.295], [8.915, 8.08, 7.853], [3.411, 2.061, 3.528], [8.394, 5.228, 7.533], [6.247, 3.394, 10.008], [7.019, 1.184, 6.237], [8.368, 4.717, 10.124], [9.545, 6.869, 5.474], [7.925, 1.652, 10.033], [7.424, 6.906, 1.307], [4.288, 10.653, 2.392], [4.609, 6.593, 0.031], [8.771, 9.238, 1.692], [8.022, 7.872, 3.426], [8.166, 9.818, 10.178], [6.209, 6.497, 3.301], [1.925, 0.009, 4.01], [1.707, 2.188, 10.476], [6.964, 3.312, 7.569], [4.977, 8.447, 5.681], [5.298, 4.437, 3.85], [6.733, 7.975, 9.577], [6.61, 9.837, 7.26], [4.65, 3.43, 6.192], [5.986, 1.879, 3.374], [4.688, 0.881, 7.521], [6.622, 6.842, 6.351], [2.695, 8.517, 1.17], [9.423, 1.073, 1.522], [5.76, 5.573, 9.056], [3.072, 10.02, 9.43], [4.343, 7.908, 8.489], [0.967, 1.977, 2.609], [10.294, 8.484, 3.424], [10.411, 4.187, 4.059], [0.707, 8.723, 5.737], [1.127, 6.507, 4.367], [1.756, 1.418, 8.201], [1.662, 4.478, 0.971], [1.389, 10.576, 1.151], [7.278, 2.694, 1.212], [10.663, 1.057, 9.726], [9.43, 7.543, 10.398], [4.666, 0.211, 4.962], [10.714, 6.038, 8.97], [2.987, 9.745, 6.862]], "Si": [[1.854, 1.7, 3.88], [2.335, 3.755, 10.464], [5.355, 7.124, 9.402], [8.486, 3.677, 6.961], [10.77, 7.612, 4.775], [1.217, 5.489, 8.041], [4.661, 1.053, 3.614], [4.31, 4.562, 5.152]]}}, "structure_relaxed_by_dft": {"cubic_cell_side_angstrom": 10.763, "positions_angstrom": {"Al": [[2.486, 9.769, 2.522], [0.435, 1.393, 1.066], [2.661, 8.382, 8.227], [5.211, 4.747, 10.727], [2.159, 9.477, 5.232], [7.717, 9.212, 8.56], [4.116, 7.531, 1.426], [3.135, 0.368, 8.096], [4.983, 10.02, 6.372], [7.964, 8.22, 0.312], [6.436, 3.402, 2.714], [1.061, 4.254, 5.101], [9.17, 1.39, 8.8], [8.158, 0.03, 0.874], [8.954, 2.776, 1.725], [1.903, 9.467, 10.636], [8.322, 6.793, 6.657], [10.323, 7.779, 8.914], [7.194, 4.563, 8.874], [2.877, 6.625, 4.14], [5.706, 2.204, 6.848], [9.594, 5.8, 10.487]], "B": [[9.055, 8.568, 2.86], [5.437, 10.053, 1.712], [5.275, 5.553, 2.837], [7.209, 7.101, 2.647], [7.43, 0.184, 6.982], [7.114, 2.572, 10.614], [1.119, 1.562, 9.344], [0.324, 4.457, 1.155], [9.126, 3.924, 4.203], [5.431, 7.199, 5.828]], "O": [[10.407, 3.256, 0.907], [8.275, 3.681, 3.094], [2.049, 6.813, 7.704], [8.558, 0.066, 7.782], [8.462, 3.711, 5.376], [1.369, 2.49, 5.175], [3.879, 3.695, 10.631], [10.384, 5.585, 1.246], [2.775, 4.732, 4.624], [5.705, 4.741, 1.682], [2.799, 8.476, 3.868], [0.71, 4.751, 6.722], [9.494, 2.724, 7.751], [6.475, 0.056, 1.375], [4.406, 6.213, 5.466], [5.367, 8.729, 1.496], [3.951, 6.267, 2.678], [1.92, 4.413, 9.054], [1.044, 8.651, 9.284], [8.907, 8.062, 7.841], [3.405, 2.073, 3.542], [8.39, 5.221, 7.531], [6.242, 3.387, 9.991], [7.02, 1.18, 6.215], [8.363, 4.705, 10.129], [9.527, 6.85, 5.458], [7.917, 1.632, 10.027], [7.428, 6.914, 1.322], [4.277, 10.648, 2.392], [4.604, 6.589, 0.028], [8.77, 9.249, 1.686], [8.004, 7.905, 3.436], [8.174, 9.813, 10.158], [6.205, 6.494, 3.316], [1.922, 0.02, 4.016], [1.707, 2.183, 10.476], [6.969, 3.303, 7.561], [4.978, 8.438, 5.665], [5.295, 4.426, 3.849], [6.726, 7.982, 9.578], [6.608, 9.823, 7.248], [4.656, 3.42, 6.193], [5.981, 1.874, 3.372], [4.698, 0.869, 7.522], [6.618, 6.82, 6.343], [2.682, 8.504, 1.17], [9.416, 1.084, 1.522], [5.772, 5.574, 9.052], [3.066, 9.989, 9.423], [4.345, 7.895, 8.46], [0.976, 1.987, 2.594], [10.295, 8.472, 3.416], [10.397, 4.214, 4.033], [0.7, 8.709, 5.739], [1.13, 6.484, 4.376], [1.762, 1.396, 8.199], [1.683, 4.467, 0.986], [1.38, 10.568, 1.15], [7.263, 2.683, 1.212], [10.652, 1.055, 9.731], [9.41, 7.533, 10.383], [4.655, 0.212, 4.964], [10.7, 6.026, 8.972], [2.984, 9.731, 6.857]], "Si": [[1.841, 1.713, 3.881], [2.338, 3.745, 10.458], [5.351, 7.124, 9.39], [8.496, 3.671, 6.954], [10.759, 7.596, 4.772], [1.208, 5.476, 8.038], [4.651, 1.055, 3.616], [4.304, 4.548, 5.151]]}}, "run_times": ["melt and quench on the learned potential PET-MAD-S 1.6 (with VASP's single points, to correct its pressure), 6 runs (99 to 104 atoms): 3,934 to 8,852 s each on 4 vCPUs (AMD EPYC, Intel Xeon).", "r²SCAN+rVV10 relaxation in VASP, 6 runs (99 to 104 atoms): 181 to 474 s each on 16 vCPUs (AMD EPYC, Intel Xeon).", "r²SCAN response to a field in VASP, 4 runs (99 to 104 atoms): 768 to 1,307 s each on 16 vCPUs (AMD EPYC).", "r²SCAN+rVV10 force constants in VASP, 4 runs (99 to 104 atoms): 564 to 629 s each on 16 vCPUs (AMD EPYC, Intel Xeon).", "r²SCAN+rVV10 elastic constants in VASP, 6 runs (99 to 104 atoms): 710 to 942 s each on 16 vCPUs (AMD EPYC, Intel Xeon).", "HSE06 levels in VASP, 4 runs (99 to 104 atoms): 94 to 126 s each on 16 vCPUs (AMD EPYC, Intel Xeon).", "r²SCAN optical spectrum in VASP, 4 runs (99 to 104 atoms): 550 to 749 s each on 16 vCPUs (AMD EPYC).", "r²SCAN response to a field in VASP (again, by damped steps, as the Born charges had missed their sum rule) (104 atoms): 1,020 s on 16 vCPUs (Intel Xeon)."]}